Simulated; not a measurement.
{"formula": "C7H9NO6S", "space_group": "P-1", "property": "electric field gradients and quadrupole couplings", "method": {"name": "r²SCAN+rVV10", "program": "dft", "known_error": "In our tests on 74 crystals, 83 quadrupole couplings of various elements lay typically 10% from the measured ones, and within 25% four times in five, though small ones can be far off."}, "notes": ["The gradients are for atoms at rest. Vzz is the tensor's principal value of largest size. A coupling is the size of eQVzz/h, for the isotope's tabulated quadrupole moment Q (Stone, IAEA, INDC(NDS)-0833, 2021). A site's number counts its element's sites in the structure's order.", "Our tests had no ²H, and no ¹⁴N in a molecule. Where water or a CH₃, NH₃ or NH₄ group turns, a measured coupling is an average, and can be far smaller.", "The remaining notes are on the crystal's structure and ground state.", "In a crystal of molecules, the gap in r²SCAN+rVV10 was typically 35 to 45% narrower than by G₀W₀ in our tests."], "caution": "Some of these results are doubtful; see the notes after them.", "structure": {"cell": {"a": 5.069, "b": 7.428, "c": 11.769, "alpha": 93.11, "beta": 95.42, "gamma": 91.31}, "sites": [["C", "2i", -0.0072, 0.2415, 0.4856], ["C", "2i", 0.049, 0.7668, 0.3919], ["C", "2i", 0.0846, 0.2542, 0.2591], ["C", "2i", 0.1357, 0.8412, 0.7129], ["C", "2i", 0.1825, 0.8466, 0.5989], ["C", "2i", 0.2139, 0.3365, 0.4555], ["C", "2i", 0.2598, 0.3453, 0.3417], ["H", "2i", 0.0394, 0.7608, 0.9132], ["H", "2i", 0.1722, 0.2573, 0.819], ["H", "2i", 0.2386, 0.3675, 0.1217], ["H", "2i", 0.2505, 0.1414, 0.1213], ["H", "2i", 0.2682, 0.9117, 0.779], ["H", "2i", 0.2972, 0.854, 0.2911], ["H", "2i", 0.3527, 0.9219, 0.5757], ["H", "2i", 0.3481, 0.4019, 0.523], ["H", "2i", 0.4279, 0.4212, 0.3165], ["O", "2i", 0.1183, 0.2907, 0.6846], ["O", "2i", 0.2786, 0.8412, 0.3747], ["O", "2i", 0.2457, 0.2327, 0.899], ["O", "2i", 0.3596, 0.5888, 0.134], ["O", "2i", 0.3606, 0.911, 0.1671], ["O", "2i", 0.3671, 0.7842, 0.9726], ["N", "2i", 0.1374, 0.2515, 0.1396], ["S", "2i", 0.4423, 0.7594, 0.0928]], "relaxed_in": "r²SCAN+rVV10", "starting_structure": "a measured one from the Crystallography Open Database"}, "values": {"sites": {"C1": {"Vzz_1e21_V_per_m2": 2.09, "asymmetry": 0.71}, "C2": {"Vzz_1e21_V_per_m2": 3.66, "asymmetry": 0.83}, "C3": {"Vzz_1e21_V_per_m2": -3.33, "asymmetry": 0.22}, "C4": {"Vzz_1e21_V_per_m2": 2.9, "asymmetry": 0.21}, "C5": {"Vzz_1e21_V_per_m2": 3.48, "asymmetry": 0.11}, "C6": {"Vzz_1e21_V_per_m2": 3.32, "asymmetry": 0.05}, "C7": {"Vzz_1e21_V_per_m2": 2.74, "asymmetry": 0.2}, "H1": {"Vzz_1e21_V_per_m2": 2.45, "asymmetry": 0.05, "isotope": "2H", "quadrupole_coupling_size_MHz": 0.169, "highest_NQR_line_MHz": 0.129}, "H2": {"Vzz_1e21_V_per_m2": 2.53, "asymmetry": 0.17, "isotope": "2H", "quadrupole_coupling_size_MHz": 0.175, "highest_NQR_line_MHz": 0.139}, "H3": {"Vzz_1e21_V_per_m2": 2.61, "asymmetry": 0.05, "isotope": "2H", "quadrupole_coupling_size_MHz": 0.181, "highest_NQR_line_MHz": 0.138}, "H4": {"Vzz_1e21_V_per_m2": 2.76, "asymmetry": 0.04, "isotope": "2H", "quadrupole_coupling_size_MHz": 0.191, "highest_NQR_line_MHz": 0.145}, "H5": {"Vzz_1e21_V_per_m2": 2.76, "asymmetry": 0.06, "isotope": "2H", "quadrupole_coupling_size_MHz": 0.191, "highest_NQR_line_MHz": 0.146}, "H6": {"Vzz_1e21_V_per_m2": 2.54, "asymmetry": 0.11, "isotope": "2H", "quadrupole_coupling_size_MHz": 0.175, "highest_NQR_line_MHz": 0.136}, "H7": {"Vzz_1e21_V_per_m2": 2.82, "asymmetry": 0.04, "isotope": "2H", "quadrupole_coupling_size_MHz": 0.195, "highest_NQR_line_MHz": 0.149}, "H8": {"Vzz_1e21_V_per_m2": 2.9, "asymmetry": 0.05, "isotope": "2H", "quadrupole_coupling_size_MHz": 0.2, "highest_NQR_line_MHz": 0.153}, "H9": {"Vzz_1e21_V_per_m2": 2.79, "asymmetry": 0.08, "isotope": "2H", "quadrupole_coupling_size_MHz": 0.193, "highest_NQR_line_MHz": 0.149}, "O1": {"Vzz_1e21_V_per_m2": -13.6, "asymmetry": 0.34, "isotope": "17O", "quadrupole_coupling_size_MHz": 8.42, "highest_NQR_line_MHz": 2.47}, "O2": {"Vzz_1e21_V_per_m2": 12.7, "asymmetry": 0.16, "isotope": "17O", "quadrupole_coupling_size_MHz": 7.86, "highest_NQR_line_MHz": 2.34}, "O3": {"Vzz_1e21_V_per_m2": 14.6, "asymmetry": 0.91, "isotope": "17O", "quadrupole_coupling_size_MHz": 9.04, "highest_NQR_line_MHz": 2.43}, "O4": {"Vzz_1e21_V_per_m2": 13.1, "asymmetry": 0.13, "isotope": "17O", "quadrupole_coupling_size_MHz": 8.1, "highest_NQR_line_MHz": 2.42}, "O5": {"Vzz_1e21_V_per_m2": 13.3, "asymmetry": 0.09, "isotope": "17O", "quadrupole_coupling_size_MHz": 8.22, "highest_NQR_line_MHz": 2.46}, "O6": {"Vzz_1e21_V_per_m2": 13.0, "asymmetry": 0.2, "isotope": "17O", "quadrupole_coupling_size_MHz": 8.03, "highest_NQR_line_MHz": 2.39}, "N": {"Vzz_1e21_V_per_m2": 2.79, "asymmetry": 0.36, "Vzz_axis": "towards a neighbouring C", "isotope": "14N", "quadrupole_coupling_size_MHz": 1.38, "highest_NQR_line_MHz": 1.16}, "S": {"Vzz_1e21_V_per_m2": 4.79, "asymmetry": 0.34, "isotope": "33S", "quadrupole_coupling_size_MHz": 8.03, "highest_NQR_line_MHz": 4.09}}}, "ground_state": {"method": "r²SCAN+rVV10", "program": "dft", "energy_above_hull_meV_per_atom": 140, "magnetic_order": "none"}, "notes_on_the_results": {"notes": ["By Löwdin's projections, N's p orbital along the axis of Vzz holds 1.26 electrons, and the two across it 1.42 each on average. These counts move charge from anions to cations, so they compare only between sites with like neighbours, and to about 0.03 electron. In our tests an imbalance of under 0.2 electron followed the gradient poorly.", "Where the asymmetry is near 1, Vzz's sign and axis say little.", "The remaining notes are on the crystal's structure and ground state.", "Its volume ends 5% smaller than in the measured structure from which it began. The calculation leaves out thermal and zero-point expansion."]}, "run_times": {"this_property": ["r²SCAN+rVV10 single point with electric field gradients (48 atoms, 100 k-points): 21 s on 16 vCPUs (AMD EPYC).", "r²SCAN+rVV10 single point (48 atoms, 100 k-points): 26 s on 16 vCPUs (AMD EPYC).", "Together these used 13 vCPU-minutes."]}}